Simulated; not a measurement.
{"formula": "Tl2CuCl3F", "space_group": "Cmmm", "property": "magnetic ground state among collinear orders", "method": {"name": "r²SCAN", "program": "dft", "known_error": "On insulators without a U in our tests, it told rightly whether a magnet has a net moment or is an antiferromagnet in 124 of 135, missed measured ordered moments by 0.4 μB on average, and gave an order to 9 of 22 that really have none. Its competing phases and elements may have used any of our builds. Put on one zero, their energies agreed within 0.13 meV per atom in nine of ten, but about one magnetic run in fifty ended in another state."}, "notes": ["The moments are spins alone, and a site's is that within a sphere whose radius is about 0.4 of its atom's shortest bond.", "A label such as Cl2 counts that element's sites, in the structure's order.", "The values with spin–orbit coupling rest on a further run, with no atom moved and the spins started along c. All the others leave it out.", "r²SCAN binds monovalent Cu in halides too weakly against divalent Cu and the metal, by 0.3 to 0.5 eV for each Cu atom in our tests against measurement. So it makes the real CuCl, CuBr and CuI unstable, and halides with less Cu too stable."], "caution": "Some of these results are doubtful; see the notes after them.", "values": {"magnetic_order": "antiferromagnetic", "kind_of_order_is_decided_in_this_method": true, "net_moment_μB_per_formula_unit": 0.0, "site_moments_μB": {"Cu": [0.64, -0.64], "Cl2": [0.06, -0.06]}, "with_spin_orbit": {"sizes_of_spin_moments_μB": {"Cu": 0.63}}, "without_it_on_the_same_k_points": {"sizes_of_spin_moments_μB": {"Cu": 0.64}}, "list_of_orders_from_another_structure_or_filling": [{"order": "spins opposed in all of the Cu–Cu pairs at 3.88 Å, all at 5.46 Å and half at 8.54 Å", "energy_meV_per_magnetic_atom": -69}, {"order": "the ground state's order (spins opposed in all of the Cu–Cu pairs at 3.88 Å, none at 5.46 Å and half at 8.54 Å)", "energy_meV_per_magnetic_atom": -68}, {"order": "parallel spins", "energy_meV_per_magnetic_atom": 0}, {"order": "spins opposed in none of the Cu–Cu pairs at 3.88 Å, none at 5.46 Å and all at 8.54 Å", "energy_meV_per_magnetic_atom": 0.9}]}, "structure": {"cell": {"a": 5.46, "b": 15.225, "c": 3.88}, "sites": [["Tl", "4i", 0, 0.1544, 0], ["Cu", "2c", 0.5, 0, 0.5], ["Cl", "2d", 0, 0, 0.5], ["Cl", "4j", 0, 0.3482, 0.5], ["F", "2b", 0.5, 0, 0]], "relaxed_in": "r²SCAN", "starting_structure": "a calculated one from the Alexandria database"}, "ground_state": {"method": "r²SCAN", "program": "dft", "energy_above_hull_meV_per_atom": 7}, "notes_on_the_results": {"notes": ["By their coarse meshes of k-points, the list's energies can be several meV off.", "The runs in the list of orders had another structure, spin state or filling of the orbitals than the ground state, so their energies don't measure the coupling of its spins.", "The crystal's relaxation began in space group Immm with 7 atoms in the primitive cell, and didn't keep that symmetry.", "Spins are opposed in all of the Cu–Cu pairs at 3.88 Å and in none at 5.46 Å. The pairs that Cl or F bridges at over 140° are Cu–F–Cu at 3.88 Å (180°), all opposed; and Cu–Cl–Cu at 5.46 Å (180°), all parallel.", "This is the lowest state found from 12 collinear starts. The list's distances and energies, per Cu, are from rougher runs with fewer k-points, on one structure from earlier in the search, far from the final one. With the two compared states relaxed and with the full k-points, this state lies 60 meV per Cu below parallel spins. The order that is lowest in the list ends 82 meV per Cu above this one. It seems to lack the change of structure that this one has. So that difference may be no coupling of the spins, and the pattern of the opposed spins is in doubt. The list leaves out further states, from +1.3 up. In the list, the states at 0 and +0.9 are metals.", "Parallel spins gain 80 meV per Cu by a distortion that changes the crystal's symmetry, to which an opposed order led, and the comparison allows for that.", "Without a U, the gap in r²SCAN of a compound with moments on an open d shell can be several times too narrow."]}}